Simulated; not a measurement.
{"formula": "Y7NiSe5", "space_group": "Cmcm", "property": "electric field gradients and quadrupole couplings", "method": {"name": "r²SCAN", "program": "our DFT code", "known_error": "In our tests on 74 crystals, 83 quadrupole couplings of various elements lay typically 10% from the measured ones, and within 25% four times in five, though small ones can be far off."}, "notes": ["The gradients are for atoms at rest. Vzz is the tensor's principal value of largest size. A coupling is the size of eQVzz/h, for the isotope's tabulated quadrupole moment Q (Stone, IAEA, INDC(NDS)-0833, 2021). A site's number counts its element's sites in the structure's order.", "The gradient at Ni is less sure than the known error says. In our repeats of gradients over 0.3 × 10²¹ V/m² that passed our other checks, our DFT code's and VASP's sizes differed by over a quarter at 17 of 48 sites of Ni and 12 of 44 of Ir, against 4% of all others."], "caution": "Some of these results are doubtful; see the notes after them.", "structure": {"cell": {"a": 3.946, "b": 13.329, "c": 24.321}, "sites": [["Y", "4c", 0, 0.4551, 0.25], ["Y", "8f", 0, 0.0891, 0.6172], ["Y", "8f", 0, 0.2024, 0.182], ["Y", "8f", 0, 0.3613, 0.538], ["Ni", "4c", 0, 0.805, 0.25], ["Se", "4a", 0, 0, 0], ["Se", "8f", 0, 0.2791, 0.0715], ["Se", "8f", 0, 0.4437, 0.6441]], "relaxed_in": "r²SCAN", "starting_structure": "a calculated one from the Alexandria database"}, "values": {"sites": {"Y1": {"Vzz_1e21_V_per_m2": -1.28, "asymmetry": 0.01}, "Y2": {"Vzz_1e21_V_per_m2": 1.49, "asymmetry": 0.13}, "Y3": {"Vzz_1e21_V_per_m2": 3.99, "asymmetry": 0.84}, "Y4": {"Vzz_1e21_V_per_m2": -0.9, "asymmetry": 0.22}, "Ni": {"Vzz_1e21_V_per_m2": 4.79, "asymmetry": 0.96, "Vzz_axis": "along a", "isotope": "61Ni", "quadrupole_coupling_size_MHz": 18.7, "highest_NQR_line_MHz": 10.7}, "Se1": {"Vzz_1e21_V_per_m2": 4.1, "asymmetry": 0.59}, "Se2": {"Vzz_1e21_V_per_m2": 2.07, "asymmetry": 0.06}, "Se3": {"Vzz_1e21_V_per_m2": -0.88, "asymmetry": 0.86}}}, "ground_state": {"method": "r²SCAN", "program": "our DFT code", "energy_above_hull_meV_per_atom": 59, "magnetic_order": "none"}, "notes_on_the_results": {"notes": ["At Ni, a coarser mesh of k-points changes the gradient by 7%.", "By Löwdin's projections, Ni's d orbitals hold 8.84 electrons, and dxy + dx²−y² − (dxz + dyz)/2 − dz² is +0.06, with z along the axis of Vzz. These counts move charge from anions to cations, so they compare only between sites with like neighbours, and to about 0.03 electron. A positive imbalance makes Vzz more positive, but uneven p orbitals, which aren't counted, often outweigh it.", "At Y1, Y2, Y3, Y4, Se1, Se2 and Se3, a coarser mesh of k-points may change the gradient by up to a quarter, or by 0.04 × 10²¹ V/m² where it is small.", "Where the asymmetry is near 1, Vzz's sign and axis say little."]}, "run_times": {"this_property": ["Our DFT code, r²SCAN single point with electric field gradients, 2 runs (26 atoms): 50 s (96 k-points) and 61 s (216 k-points) on 16 vCPUs (Intel Xeon).", "Our DFT code, r²SCAN single point (26 atoms, 150 k-points): 2.6 min on 16 vCPUs (Intel Xeon).", "Together these used 71 vCPU-minutes."]}}